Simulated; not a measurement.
{"formula": "La2Ru5B4", "space_group": "Fmmm", "property": "plasma frequency and Fermi velocity", "method": {"name": "r²SCAN", "program": "The DFT code and BoltzTraP2 26.3.1", "known_error": "In our tests on 28 metals, its plasma frequencies missed the measured ones by 13% in the median and were mostly too high, most of all in the magnets Fe and FeSn, at 1.7 and 2.6 times the measured."}, "notes": ["BoltzTraP2 interpolated the bands from 4521 irreducible k-points. The sums over the Fermi surface are at 300 K, without spin–orbit coupling. The plasma frequency is Drude's, unscreened. All electrons are taken to have one mean free path λ, which isn't calculated. Correlations that make electrons heavier are left out."], "values": {"plasma_frequency_eV": 2.92, "rms_fermi_velocity_1e5_m_per_s": 2.71, "resistivity_times_mean_free_path_1e-16_ohm_m2": 17.1, "lowest_plasma_frequency_eV": 2.64, "highest_plasma_frequency_eV": 3.19, "resistivity_times_mean_free_path_along_best_axis_1e-16_ohm_m2": 15.4, "resistivity_times_mean_free_path_along_worst_axis_1e-16_ohm_m2": 19.2}, "structure": {"cell": {"a": 5.577, "b": 9.801, "c": 11.568}, "sites": [["La", "8i", 0, 0, 0.3591], ["Ru", "4a", 0, 0, 0], ["Ru", "8e", 0.25, 0.25, 0], ["Ru", "8f", 0.25, 0.25, 0.25], ["B", "16m", 0, 0.1701, 0.1287]], "relaxed_in": "r²SCAN", "starting_structure": "a calculated one from the Alexandria database"}, "ground_state": {"method": "r²SCAN", "program": "dft", "energy_above_hull_meV_per_atom": 44, "magnetic_order": "none"}, "notes_on_the_results": {"notes": ["The plasma frequency is 3.19 eV along c, 2.90 along a and 2.64 along b, with a root mean square of 2.92. On their own k-mesh, these sums have 0.64 states per eV and atom at the Fermi level.", "The resistivity times λ is 15.4 × 10⁻¹⁶ Ω m² along c, 17.1 along a and 19.2 along b, with a harmonic mean of 17.1."]}, "run_times": {"this_property": ["r²SCAN single point with band energies, 13 runs (11 atoms, 7×7×7 k-mesh): from 10 s (bands at 99 k-points) to 28 s (bands at 1,130 k-points) on 16 vCPUs (AMD EPYC), summing to 3.9 min.", "BoltzTraP2, band interpolation and Boltzmann transport, 4 runs (11 atoms, 8 bands): from 4 s (99 irreducible k-points) to 17 s (1,555 irreducible k-points) on 4 vCPUs (AMD EPYC), summing to 32 s.", "BoltzTraP2, band interpolation and Boltzmann transport (11 atoms, 8 bands, 4,521 irreducible k-points): 72 s on 32 vCPUs (AMD EPYC).", "Together these used 1.7 vCPU-hours."]}}